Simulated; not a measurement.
{"reaction": "[Co(H₂O)₆]²⁺ + C₂H₃N₃ ⇌ [Co(C₂H₃N₃)(H₂O)₅]²⁺ + H₂O", "what": "Binding of C₂H₃N₃, to give Co(II) with 1 × 1,2,3-triazole, at a net charge of +2", "ligand": {"name": "1,2,3-triazole", "as_a_neutral_molecule": "C₂H₃N₃", "SMILES_without_its_movable_protons,_and_with_its_donors_numbered": "c1c[n-:1][n:2][n:3]1"}, "about": "An equilibrium in water at 25 °C and infinite dilution, of the sort that decides what wet etches, cleans and polishes dissolve and keep in solution. A complex here has one central atom, and is given in its lowest form found, with whatever number of bound waters that has. Ions and ligands are crossed to fill series, so many of these species would really precipitate, polymerise or react further, or form too slowly to be seen, and none of that is considered.", "series": ["Binding of C₂H₃N₃, to give M(II) with 1 × 1,2,3-triazole, at a net charge of +2", "Binding of L, with a charge of 0, to give Co(II) with 1 × L, at a net charge of +2", "Binding of C₂H₃N₃, to give Co(II) with n × 1,2,3-triazole, at a net charge of +2"], "method": {"solvent": "There are two models of the water, both inside a continuum. The fuller one gives each solute 12 explicit outer waters, beyond any that are bound to its centre. The other has no outer waters. The continuum has no hydrogen bonds, and hydrates small or highly charged ions too weakly, so without outer waters a reaction that neutralises charge is often too favourable by many powers of ten.", "structures": "The learned potential OrbMol-v2, with a cheap continuum and corrections from DFT, searched the number of bound waters, the donors, the protons' places, the shape and the conformation. The lowest forms were then relaxed in B3LYP-D4 by PySCF, in C-PCM water with SMD's radii, with def2-SVP on H to F, def2-TZVP on heavier atoms (less the main groups' f functions), and diffuse functions on N, chalcogens and halogens. They were ranked by their free energy in ωB97M-V, the main method, less 8 kJ/mol for each bound water, which is our estimate of its gain from outer waters. The lowest was given outer waters, as were any close second and any likely form with one or two more bound waters, which may last only among outer ones. The lowest of those was then taken, by that method and the potential's vibrations, or by DFT's own where those were in doubt. It's used in every method. The model with no outer waters uses the form from which that cluster was begun, which needn't be its own lowest. Except under its clusters, a species is described below as it is with no outer waters.", "outer_waters": "The learned potential searched about 250 arrangements of the outer waters on that form, and B3LYP-D4 relaxed the whole of the likeliest cluster in which the solute keeps its protons and ligands. Its vibrations are from one-sided differences of DFT's forces, less the potential's estimate of their anharmonic error. A solute X has the chemical potential of X(H₂O)₁₂, less that of (H₂O)₁₂ at a twelfth of the liquid's concentration. One minimum so stands for the liquid's many arrangements. Bound waters may come off as it relaxes, which leaves more than 12 outer ones, and those further ones are subtracted at water's own chemical potential. The solute's conformation isn't searched again among the waters, so it may keep an inner hydrogen bond that they would really open. A free ligand, or an ion with only water's ligands, usually has the mean of two or three independent searches. Any CCSD(T) value with outer waters is ωB97M-V's, plus what CCSD(T) changes in the reaction without them, in which each proton is for this counted as H₃O⁺ less H₂O. There is none if a species has another form among the waters.", "free_energies": "All methods share the terms for nuclear motion: a rigid rotor with B3LYP-D4's unscaled harmonic vibrations, from differences of its forces, with Grimme's free-rotor entropy for modes under about 100 cm⁻¹. Small imaginary wavenumbers, which waters' nearly free turns often give, count as real. The terms include the spin's multiplicity and the symmetry number, which for a complex and its clusters is that of its donors on the nearest ideal polyhedron, halved if it's chiral and its ligand isn't. A linear complex has the whole molecule's, if that is larger. Other forms, conformers and orbital degeneracy aren't counted. Solutes are at 1 mol/L, and water is the pure liquid.", "energies": "Final energies are single points by PySCF, in the def2-TZVPD basis with density fitting, in SMD's continuum of water at 25 °C, with SMD18's radii for Br and I and at least 2 Å for each metal. Elements past Kr have def2's scalar-relativistic core potentials, and there is no other relativity, no spin–orbit coupling and no counterpoise correction. The second continuum is C-PCM, with 1.2 times the van der Waals radii (1.32 Å for H, and at least 2.4 Å for metals) and no surface tensions. The values in a vacuum are on the same structures. There most ions with two or more negative charges don't bind their last electrons, which only the basis holds in. Open shells are unrestricted. Several fillings of the centre's open shell were tried where its levels lie close.", "water": "With outer waters, a water molecule's chemical potential is the step from (H₂O)₁₂ to (H₂O)₁₃, by the means of about 16 searches of each. Without them, it's that of one molecule in the continuum, at 55.34 mol/L.", "properties": "Charges, spins and Wiberg's bond orders are of ωB97M-V's orbitals in SMD, in intrinsic atomic orbitals that are built on the free atoms' Hartree–Fock orbitals. The frontier levels are that calculation's too, where the lowest empty one is often a diffuse state, and the dipole is about the centre of mass.", "tests": "Of 464 species that were searched again with twice the starts, 13 came out over 14 kJ/mol lower with outer waters, which is 2.5 powers of ten in a constant, and 13 as much higher. The largest fall was 25 kJ/mol. Of 925 searches of outer waters on ions that had several, 1 ended over 25 kJ/mol above their middle one, or the lower of two. Such a stray is left out, but wouldn't be noticed in a complex with a ligand, which nearly always has only one. In 189 reactions with no outer waters, ωB97M-V/def2-QZVPPD was 2.9 kJ/mol from the main method on average (4.2% of their free energies' mean size). In 189 reactions with no outer waters, ωB97M-V by Psi4 was 0.9 kJ/mol from the main method on average (1.3% of their free energies' mean size).", "runs": "The runs below include those on rival forms, whose warnings needn't apply to the forms that are used."}, "results": [{"model": "with 12 outer waters", "equation": "[Co(H₂O)₆]²⁺ + C₂H₃N₃ ⇌ [Co(C₂H₃N₃)(H₂O)₅]²⁺ + H₂O", "known_error": "Against 553 binding constants that were measured, or follow from measured constants, ωB97M-V's values with 12 outer waters were 2.5 powers of ten off on average (50% of their mean size), with a mean error of +1.8. The other methods' average misses were: PBE0-D3(BJ) 3.3, r²SCAN-D4 2.9, CCSD(T) 2.5 (on 131). Between like-charged cases that differ only in the ion or the ligand, the 2741 changes were off by 67% of their measured mean size, and 92% of the 1754 of a power of ten or more had the right sign. Within one oxidation state, the 2708 changes were off by 67% of their measured mean size, and 92% of the 1736 of a power of ten or more had the right sign. The check of ωB97M-V, whose marks were 2 powers of ten, 50% and 85%, was missed. For the 270 with a ligand that we class, like this one, as binding by one donor, the mean error was +0.3, with a standard deviation of 1.9. For the 78 with this case's charges, the mean error was +2.4, with a standard deviation of 1.8. For the 52 with this ion, the mean error was +2.8, with a standard deviation of 2.4. Too few have this ligand to give an error for those.", "scatter": "Independent searches of one solute's outer waters scatter by about 6 kJ/mol, which here is a standard deviation of about 1.3 in the value.", "log₁₀ K of binding": {"ωB97M-V": 1.8, "PBE0-D3(BJ)": 2.0, "r²SCAN-D4": 2.0}, "agreement": "The 3 methods agree in sign, and span 0.2, or 11% of ωB97M-V's value. They share the structures and the model of the water, whose errors aren't in that spread."}, {"model": "with no outer waters", "equation": "[Co(H₂O)₆]²⁺ + C₂H₃N₃ ⇌ [Co(C₂H₃N₃)(H₂O)₅]²⁺ + H₂O", "known_error": "Against 553 binding constants that were measured, or follow from measured constants, ωB97M-V's values with no outer waters were 9.3 powers of ten off on average (185% of their mean size), with a mean error of +9.3. The other methods' average misses were: PBE0-D3(BJ) 10.0, r²SCAN-D4 10.1, LC-ωPBE-D3(BJ) 10.4, CCSD(T) 9.1 (on 188). Between like-charged cases that differ only in the ion or the ligand, the 2741 changes were off by 121% of their measured mean size, and 93% of the 1754 of a power of ten or more had the right sign. Within one oxidation state, the 2708 changes were off by 120% of their measured mean size, and 93% of the 1736 of a power of ten or more had the right sign. The check of ωB97M-V, whose marks were 2 powers of ten, 50% and 85%, was missed. For the 270 with a ligand that we class, like this one, as binding by one donor, the mean error was +6.9, with a standard deviation of 5.1. For the 78 with this case's charges, the mean error was +4.3, with a standard deviation of 3.5. For the 52 with this ion, the mean error was +7.8, with a standard deviation of 5.1. Too few have this ligand to give an error for those.", "log₁₀ K of binding": {"ωB97M-V": 0.5, "PBE0-D3(BJ)": 1.1, "r²SCAN-D4": 0.7, "LC-ωPBE-D3(BJ)": 1.6}, "agreement": "The 4 methods agree in sign, and span 1.1. They share the structures and the model of the water, whose errors aren't in that spread.", "in_another_continuum": {"ωB97M-V in C-PCM": 1.6}}], "free_energy's_parts_kJ_per_mol": {"ωB97M-V energy in a vacuum": -155.6, "ωB97M-V SMD solvation": 130.0, "B3LYP-D4 nuclear motion, with spin and symmetry": 23.0, "total with no outer waters": -2.6, "ωB97M-V change to the model with outer waters": -7.7, "total with 12 outer waters": -10.4}, "species": [{"species": "[Co(H₂O)₆]²⁺", "spin": "quartet", "spins_tried": ["quartet"], "ωB97M-V_⟨S²⟩": 3.754, "coordination_number": 6, "shape": "octahedral", "bonds_to_the_centre": [{"donor": "H₂O", "B3LYP-D4_lengths_Å": [2.112, 2.113, 2.113, 2.126, 2.126, 2.126], "ωB97M-V_bond_orders": [0.16, 0.16, 0.16, 0.16, 0.16, 0.16]}], "ωB97M-V_charges_e": {"Co": 1.44, "H₂O, on average": 0.09}, "ωB97M-V_spin_on_the_centre": 2.8, "most_positive_proton": {"on": "O", "ωB97M-V_charge_e": 0.436, "B3LYP-D4_bond_length_Å": 0.971}, "ωB97M-V_levels_eV": {"highest filled": -10.672, "lowest empty": 0.311}, "ωB97M-V_dipole_D": 8.37, "ωB97M-V_SMD_solvation_energy_kJ_per_mol": -928.8, "B3LYP-D4_zero_point_energy_kJ_per_mol": 384.8, "B3LYP-D4_symmetric_stretch_of_the_bonds_to_the_centre_cm⁻¹": 346, "symmetry_number": 24, "searched": {"relaxations by the learned potential": 396, "constitutions ranked by DFT": 13, "forms that DFT began to relax": 12}, "other_forms": [{"form": "[Co(H₂O)₅]²⁺", "spin": "quartet", "shape": "trigonal bipyramidal", "donors": {"H₂O": 5}, "free_energy_above_it_with_no_outer_waters_kJ_per_mol": {"ωB97M-V": 27.5, "PBE0-D3(BJ)": 23.6, "r²SCAN-D4": 29.8, "LC-ωPBE-D3(BJ)": 21.7}}], "its_clusters_with_outer_waters": [{"hydrogen_bonds_given_to_the_outer_waters": 12, "hydrogen_bonds_taken_from_them": 6, "ωB97M-V_charge_on_them_e": 0.52, "B3LYP-D4_bonds_to_the_centre_Å": {"H₂O": [2.138, 2.142, 2.143, 2.153, 2.156, 2.156]}, "ωB97M-V_chemical_potential_less_that_with_no_outer_waters_kJ_per_mol": -12.3}, {"hydrogen_bonds_given_to_the_outer_waters": 12, "hydrogen_bonds_taken_from_them": 3, "ωB97M-V_charge_on_them_e": 0.63, "B3LYP-D4_bonds_to_the_centre_Å": {"H₂O": [2.072, 2.134, 2.137, 2.148, 2.15, 2.172]}, "ωB97M-V_chemical_potential_less_that_with_no_outer_waters_kJ_per_mol": -23.4}, {"hydrogen_bonds_given_to_the_outer_waters": 12, "hydrogen_bonds_taken_from_them": 4, "ωB97M-V_charge_on_them_e": 0.59, "B3LYP-D4_bonds_to_the_centre_Å": {"H₂O": [2.073, 2.13, 2.151, 2.156, 2.162, 2.167]}, "ωB97M-V_chemical_potential_less_that_with_no_outer_waters_kJ_per_mol": -14.9}]}, {"species": "C₂H₃N₃", "spin": "singlet", "the_ligands'_movable_protons_are_on": {"ring N (like atom 1)": 1}, "most_positive_proton": {"on": "N", "ωB97M-V_charge_e": 0.379, "B3LYP-D4_bond_length_Å": 1.021}, "ωB97M-V_most_negative_donor's_charge_e": -0.29, "ωB97M-V_levels_eV": {"highest filled": -9.807, "lowest empty": 1.393}, "ωB97M-V_dipole_D": 6.31, "ωB97M-V_SMD_solvation_energy_kJ_per_mol": -44.7, "B3LYP-D4_zero_point_energy_kJ_per_mol": 155.2, "symmetry_number": 1, "searched": {"relaxations by the learned potential": 132, "constitutions ranked by DFT": 2, "forms that DFT began to relax": 2}, "other_forms": [{"form": "C₂H₃N₃", "spin": "singlet", "the_ligands'_movable_protons_are_on": {"ring N (like atom 2)": 1}, "free_energy_above_it_with_no_outer_waters_kJ_per_mol": {"ωB97M-V": -2.3, "PBE0-D3(BJ)": -2.4, "r²SCAN-D4": -1.6, "LC-ωPBE-D3(BJ)": -3.5}}], "forms_compared_with_outer_waters": {"about": "Each is from its own search, and as DFT left it. Their free energies are by ωB97M-V and the learned potential's vibrations, and are unsure by about 10 kJ/mol. ", "forms": [{"form": "C₂H₃N₃", "spin": "singlet", "the_ligands'_movable_protons_are_on": {"ring N (like atom 1)": 1}, "free_energy_kJ_per_mol": 0}, {"form": "C₂H₃N₃", "spin": "singlet", "the_ligands'_movable_protons_are_on": {"ring N (like atom 2)": 1}, "free_energy_kJ_per_mol": 6}]}, "its_clusters_with_outer_waters": [{"hydrogen_bonds_given_to_the_outer_waters": 1, "hydrogen_bonds_taken_from_them": 2, "ωB97M-V_charge_on_them_e": -0.08, "ωB97M-V_chemical_potential_less_that_with_no_outer_waters_kJ_per_mol": 9.2}, {"hydrogen_bonds_given_to_the_outer_waters": 1, "hydrogen_bonds_taken_from_them": 2, "ωB97M-V_charge_on_them_e": -0.08, "ωB97M-V_chemical_potential_less_that_with_no_outer_waters_kJ_per_mol": 14.7}, {"hydrogen_bonds_given_to_the_outer_waters": 1, "hydrogen_bonds_taken_from_them": 3, "ωB97M-V_charge_on_them_e": -0.08, "ωB97M-V_chemical_potential_less_that_with_no_outer_waters_kJ_per_mol": 14.5}]}, {"species": "[Co(C₂H₃N₃)(H₂O)₅]²⁺", "spin": "quartet", "spins_tried": ["quartet"], "ωB97M-V_⟨S²⟩": 3.755, "coordination_number": 6, "shape": "octahedral", "opposite_each_other": ["H₂O and H₂O", "H₂O and H₂O", "H₂O and ring N (like atom 1) of C₂H₃N₃"], "bonds_to_the_centre": [{"donor": "ring N (like atom 1) of C₂H₃N₃", "B3LYP-D4_lengths_Å": [2.106], "ωB97M-V_bond_orders": [0.21]}, {"donor": "H₂O", "B3LYP-D4_lengths_Å": [2.121, 2.121, 2.127, 2.146, 2.147], "ωB97M-V_bond_orders": [0.16, 0.16, 0.16, 0.15, 0.15]}], "ωB97M-V_charges_e": {"Co": 1.42, "C₂H₃N₃": 0.15, "H₂O, on average": 0.09}, "ωB97M-V_spin_on_the_centre": 2.79, "the_ligands'_movable_protons_are_on": {"ring N (like atom 1)": 1}, "most_positive_proton": {"on": "O", "ωB97M-V_charge_e": 0.436, "B3LYP-D4_bond_length_Å": 0.971}, "ωB97M-V_levels_eV": {"highest filled": -10.374, "lowest empty": 0.444}, "ωB97M-V_dipole_D": 4.47, "ωB97M-V_SMD_solvation_energy_kJ_per_mol": -812.7, "B3LYP-D4_zero_point_energy_kJ_per_mol": 485.2, "symmetry_number": 4, "searched": {"relaxations by the learned potential": 176, "constitutions ranked by DFT": 14, "forms that DFT began to relax": 9}, "other_forms": [{"form": "[Co(C₂H₃N₃)(H₂O)₅]²⁺", "spin": "quartet", "shape": "octahedral", "donors": {"ring N (like atom 2) of C₂H₃N₃": 1, "H₂O": 5}, "the_ligands'_movable_protons_are_on": {"ring N (like atom 1)": 1}, "free_energy_above_it_with_no_outer_waters_kJ_per_mol": {"ωB97M-V": 3.8, "PBE0-D3(BJ)": 2.8, "r²SCAN-D4": 1.2, "LC-ωPBE-D3(BJ)": 3.8}}, {"form": "[Co(C₂H₃N₃)(H₂O)₄]²⁺", "spin": "quartet", "shape": "trigonal bipyramidal", "donors": {"ring N (like atom 1) of C₂H₃N₃": 1, "H₂O": 4}, "the_ligands'_movable_protons_are_on": {"ring N (like atom 1)": 1}, "free_energy_above_it_with_no_outer_waters_kJ_per_mol": {"ωB97M-V": 20.0, "PBE0-D3(BJ)": 15.6, "r²SCAN-D4": 20.0, "LC-ωPBE-D3(BJ)": 14.4}}], "B3LYP-D4_harmonic_wavenumbers_cm⁻¹": "32 48 80 82 102 114 124 136 142 145 151 163 174 186 197 201 212 223 251 287 314 320 338 388 394 415 423 496 563 572 586 596 649 656 704 739 815 913 974 999 1099 1111 1189 1235 1330 1408 1475 1559 1572 1580 1581 1584 1585 3286 3301 3564 3655 3749 3751 3752 3753 3801 3825 3826 3826 3828", "B3LYP-D4_atoms_Å": "Co 0.000 0.000 0.000; C 0.649 -1.351 -4.011; C 0.251 -1.596 -2.711; N 0.398 -0.434 -2.022; N 0.859 0.503 -2.811; N 1.009 -0.048 -4.003; H 0.702 -1.972 -4.901; H -0.120 -2.505 -2.245; O 0.536 2.024 -0.473; O -0.388 0.447 2.063; O -2.014 0.568 -0.349; O -0.635 -1.974 0.476; O 2.002 -0.422 0.562; H 1.361 0.512 -4.782; H 1.224 2.410 0.092; H 0.899 2.034 -1.380; H -0.894 1.264 2.206; H 0.404 0.540 2.617; H -2.687 -0.094 -0.123; H -2.230 0.868 -1.247; H -0.067 -2.698 0.167; H -0.768 -2.131 1.424; H 2.653 -0.468 -0.157; H 2.140 -1.224 1.093", "forms_compared_with_outer_waters": {"about": "Each is from its own search, and as DFT left it. Their free energies are by ωB97M-V and the learned potential's vibrations, and are unsure by about 10 kJ/mol. ", "forms": [{"form": "[Co(C₂H₃N₃)(H₂O)₅]²⁺", "spin": "quartet", "shape": "octahedral", "donors": {"ring N (like atom 1) of C₂H₃N₃": 1, "H₂O": 5}, "the_ligands'_movable_protons_are_on": {"ring N (like atom 1)": 1}, "free_energy_kJ_per_mol": 0}, {"form": "[Co(C₂H₃N₃)(H₂O)₅]²⁺", "spin": "quartet", "shape": "octahedral", "donors": {"ring N (like atom 2) of C₂H₃N₃": 1, "H₂O": 5}, "the_ligands'_movable_protons_are_on": {"ring N (like atom 1)": 1}, "free_energy_kJ_per_mol": 13}]}, "its_clusters_with_outer_waters": [{"hydrogen_bonds_given_to_the_outer_waters": 10, "hydrogen_bonds_taken_from_them": 4, "ωB97M-V_charge_on_them_e": 0.47, "B3LYP-D4_bonds_to_the_centre_Å": {"ring N (like atom 1) of C₂H₃N₃": [2.132], "H₂O": [2.105, 2.117, 2.169, 2.176, 2.178]}, "ωB97M-V_chemical_potential_less_that_with_no_outer_waters_kJ_per_mol": -20.9}], "the_first_cluster's_B3LYP-D4_atoms_Å": "Co 0.000 0.000 0.000; C 0.842 -0.971 -4.093; C 0.117 -1.112 -2.923; N 0.658 -0.264 -2.011; N 1.659 0.383 -2.555; N 1.773 -0.040 -3.802; H 0.769 -1.445 -5.068; H -0.730 -1.749 -2.691; O 0.240 2.146 -0.267; O -0.719 0.310 2.023; O -2.016 0.037 -0.605; O -0.118 -2.098 0.260; O 2.036 -0.040 0.773; H 2.545 0.342 -4.401; H 0.352 2.660 0.578; H 1.008 2.371 -0.815; H -1.366 1.059 2.028; H 0.020 0.601 2.608; H -2.676 -0.342 0.039; H -2.324 0.949 -0.802; H 0.786 -2.488 0.305; H -0.589 -2.354 1.085; H 2.667 0.515 0.253; H 2.370 -0.969 0.706; O 3.901 0.955 -5.247; H 4.704 0.862 -4.709; H 3.841 1.905 -5.435; O -2.376 2.756 -0.813; H -1.395 2.779 -0.856; H -2.703 3.399 -1.459; O -4.431 1.087 2.794; H -3.651 1.670 2.657; H -4.406 0.847 3.733; O -2.261 2.600 1.976; H -2.426 2.750 1.019; H -1.426 3.078 2.163; O 3.610 -2.511 -2.186; H 4.292 -1.793 -2.154; H 4.091 -3.305 -2.466; O 3.645 1.379 -0.925; H 2.948 1.223 -1.612; H 3.766 2.338 -0.867; O 2.557 -2.648 0.286; H 3.048 -3.275 0.838; H 2.979 -2.671 -0.617; O 0.415 3.414 2.112; H 0.940 2.759 2.629; H 0.871 4.265 2.200; O -1.653 -2.193 2.526; H -1.521 -2.603 3.394; H -1.324 -1.266 2.597; O 1.607 1.188 3.164; H 1.996 0.696 2.402; H 2.078 0.903 3.961; O -3.794 -1.039 1.127; H -4.062 -0.309 1.735; H -3.195 -1.594 1.669; O 5.423 -0.466 -1.963; H 4.886 0.278 -1.602; H 5.763 -0.145 -2.812"}], "run_times": ["a search by a learned potential (OrbMol-v2, with a cheap continuum), with single points by B3LYP-D4 in C-PCM water in PySCF, 4 runs (3 to 22 atoms): 18 to 286 s each on 8 vCPUs (AMD EPYC).", "relaxation of the likeliest forms by B3LYP-D4 in C-PCM water, in PySCF, 2 runs (22 atoms): 819 to 1,046 s each on 8 vCPUs (AMD EPYC, Intel Xeon).", "a search by a learned potential (OrbMol-v2, with a cheap continuum), with single points and forces by B3LYP-D4 in C-PCM water in PySCF, 2 runs (22 to 27 atoms): 264 to 1,083 s each on 8 vCPUs (AMD EPYC).", "relaxation of the likeliest forms by B3LYP-D4 in C-PCM water, in PySCF, 2 runs (3 to 8 atoms): 17 to 45 s each on 4 vCPUs (AMD EPYC).", "vibrations by B3LYP-D4 in C-PCM water, in PySCF, 3 runs (3 to 8 atoms): 5 to 70 s each on 4 vCPUs (AMD EPYC).", "def2-TZVPD single points in PySCF, in four functionals in SMD water, and in ωB97M-V also in C-PCM and a vacuum, 11 runs (3 to 24 atoms): 11 to 1,238 s each on 4 vCPUs (AMD EPYC, Intel Xeon).", "vibrations by B3LYP-D4 in C-PCM water, in PySCF, 5 runs (16 to 24 atoms): 251 to 1,016 s each on 16 vCPUs (AMD EPYC, Intel Xeon).", "a search of outer waters by a learned potential (OrbMol-v2, with a cheap continuum), 11 runs (44 to 60 atoms): 517 to 1,378 s each on 32 vCPUs (AMD EPYC, Intel Xeon).", "relaxation with outer waters by B3LYP-D4 in C-PCM water, in PySCF, 9 runs (44 to 55 atoms): 475 to 1,806 s each on 16 vCPUs (AMD EPYC, Intel Xeon).", "vibrations with outer waters by B3LYP-D4 in C-PCM water, in PySCF, 16 runs (44 to 60 atoms): 1,474 to 2,663 s each on 32 vCPUs (AMD EPYC, Intel Xeon).", "def2-TZVPD single points in PySCF, in three functionals in SMD water, 9 runs (44 to 55 atoms): 438 to 1,709 s each on 16 vCPUs (AMD EPYC, Intel Xeon).", "relaxation of the likeliest forms by B3LYP-D4 in C-PCM water, in PySCF (24 atoms): 2,075 s on 16 vCPUs (AMD EPYC).", "relaxation with outer waters by B3LYP-D4 in C-PCM water, in PySCF, 2 runs (60 atoms): 3,008 to 3,069 s each on 32 vCPUs (AMD EPYC).", "def2-TZVPD single points in PySCF, in three functionals in SMD water, 2 runs (60 atoms): 1,244 to 1,347 s each on 32 vCPUs (AMD EPYC)."]}